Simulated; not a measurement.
{"formula": "K2Nd2US6", "space_group": "C2/m", "property": "band gap", "method": {"name": "HSE06, without phonons or spin–orbit coupling", "program": "our DFT code", "known_error": "We have no test on such magnets, and in our tests on four magnetic dioxides of actinides HSE06 missed the measured gap by 0.3 eV on average."}, "notes": ["Whether the gap is direct is judged in the zone of the magnetic cell, which is twice as large as the crystal's primitive cell and folds its bands.", "Real 4f levels can lie within the gap, and absorb light below it.", "Spin–orbit coupling, which is left out, splits a partly filled f shell, and may change this gap markedly.", "The remaining notes are on the crystal's structure and ground state.", "Nd is calculated as trivalent, with its 4f electrons held in the core, so their moment and levels are left out. Its PAW file is pslibrary's, regenerated with an added f projector that was set by agreement with VASP.", "A partly filled 5f shell has several states in r²SCAN, and a calculation can end in one that is up to 0.1 eV per atom above the lowest, with another gap and another ranking of the magnetic orders.", "The ground state's moments on uranium are the spins alone, without the orbital moments that spin–orbit coupling brings. The real moments on uranium, and their order, may be quite different, or they may vanish.", "r²SCAN puts the filled 5f levels of uranium too high and the empty ones too low, so the real gap may be much wider than r²SCAN's.", "The ground state's values with spin–orbit coupling are our DFT code's without it, plus the changes that VASP finds in r²SCAN, since our DFT code can't add it with our PAW files that hold 4f electrons in the core.", "r²SCAN+rVV10 can choose the wrong magnetic order, or give one to a crystal that really has none."], "caution": "The crystal's structure or ground state is in some doubt; see the notes after the results.", "structure": {"cell": {"a": 7.15, "b": 12.337, "c": 7.728, "beta": 108.18}, "sites": [["K", "4g", 0, 0.1698, 0], ["Nd", "4h", 0, 0.334, 0.5], ["U", "2c", 0, 0, 0.5], ["S", "4i", 0.2485, 0, 0.2981], ["S", "8j", 0.2276, 0.1623, 0.7026]], "relaxed_in": "r²SCAN+rVV10", "starting_structure": "a calculated one from the Alexandria database"}, "values": {"band_gap_eV": 2.65, "gap_type": "indirect, but nearly direct", "least_direct_gap_eV": 2.67, "band_gap_with_spin_orbit_eV": null}, "ground_state": {"method": "r²SCAN+rVV10", "program": "our DFT code", "energy_above_hull_meV_per_atom": 42, "band_gap_eV": 0.83, "band_gap_with_spin_orbit_eV": 0.71, "magnetic_order_without_4f_moments": "antiferromagnetic"}, "notes_on_the_results": {"notes": ["HSE06 with spin–orbit coupling isn't set up here for magnets. The change that the coupling makes in VASP's r²SCAN would leave a gap of 2.53 eV, but what it does to this partly filled shell there needn't hold in HSE06.", "The remaining notes are on the crystal's structure and ground state.", "In its magnetic order, a distortion strains the crystal by up to 0.2%, which is averaged out in the structure that is given.", "The ground state's band edges weren't searched for again with spin–orbit coupling, so its gap with that may be too wide."]}, "run_times": {"this_property": ["Our DFT code, HSE06 single point with band energies, with its SCF unconverged (22 atoms, 18 k-points, bands at 6 k-points, spin-polarised): 3.2 min on 32 vCPUs (Intel Xeon).", "Our DFT code, HSE06 single point with band energies, 2 runs (22 atoms, 18 k-points, bands at 6 k-points, spin-polarised): 36 to 56 min each on 32 vCPUs (Intel Xeon).", "Our DFT code, PBEsol+U single point, 2 runs (22 atoms, 4 k-points, spin-polarised): 12 s to 4.7 min each on 4 vCPUs (Intel Xeon).", "Our DFT code, PBEsol+U search for the lowest filling of the orbitals (22 atoms, 4 k-points, spin-polarised, light settings): 3.6 min on 4 vCPUs (Intel Xeon).", "Together these used 52 vCPU-hours."]}}